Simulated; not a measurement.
{"formula": "Ti2Rh9Cu", "space_group": "P4/mmm", "property": "Bader charges", "method": {"name": "r²SCAN, with Bader's analysis of the density", "program": "our DFT code", "known_error": "In our tests on over 100 crystals, our DFT code's and VASP's mean charges of an element differed by 0.01 e in the median, and by about 0.3 e at most, in perchlorates, where our DFT code's match a calculation with all the electrons."}, "notes": ["Sites are numbered by element in the order of the structure's list, and are given only where an element's atoms differ by 0.05 e or more.", "A Bader charge is not an oxidation state: in a salt it's usually smaller, and in an alloy it also counts how the atoms share the space.", "Our own script averages the atoms' charges, and gives any maximum of the density on a bond between two like atoms of a non-metal or metalloid to those atoms.", "Electrons between the atoms, as in an electride, count as an atom's unless the density has a maximum there."], "values": {"mean_charges_e": {"Ti": 1.57, "Rh": -0.38, "Cu": 0.26}, "charges_of_unlike_sites_e": {"Rh1": -0.15, "Rh2": -0.5, "Rh3": -0.48, "Rh4": -0.32}, "mean_basin_volumes_Å3": {"Ti": 8.8, "Rh": 15.2, "Cu": 10.5}}, "structure": {"cell": {"a": 3.802, "c": 11.4}, "sites": [["Ti", "2g", 0, 0, 0.3309], ["Rh", "1c", 0.5, 0.5, 0], ["Rh", "2e", 0, 0.5, 0.5], ["Rh", "2h", 0.5, 0.5, 0.3327], ["Rh", "4i", 0, 0.5, 0.1651], ["Cu", "1a", 0, 0, 0]], "relaxed_in": "r²SCAN", "starting_structure": "a calculated one from the Alexandria database"}, "ground_state": {"method": "r²SCAN", "program": "our DFT code", "energy_above_hull_meV_per_atom": 22, "magnetic_order": "none"}, "run_times": {"this_property": ["Our DFT code, r²SCAN single point with Bader charges (12 atoms, 486 k-points): 42 s on 4 vCPUs (AMD EPYC)."]}}